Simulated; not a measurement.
{"material": "amorphous Si₅₈Al₃₂P₁₀ oxide", "nominal_atomic_percent": {"Al": 11.07, "O": 65.4, "P": 3.46, "Si": 20.07}, "how_its_cells_were_made": "The learned potential PET-MAD-S 1.6 cooled 6 melts of about 99 atoms (starting temperature 4000 to 4500 K) at 89 to 99 K/ps, with its pressure corrected to DFT's, to 45% of their starting temperature, and then to 300 K in a few ps. VASP, in r²SCAN+rVV10 without spin, then relaxed each glass's atoms and volume at 0 K. Springs kept the hot anions from pairing. So fast a quench leaves more disorder than a real glass has, and the composition may really crystallise or unmix.", "cell": "Number 2 of 6. One cell's values scatter about the glass's.", "atoms_in_the_cell": {"Al": 10, "O": 63, "P": 4, "Si": 19}, "structure": {"method": "A learned potential's quench, last relaxed in r²SCAN+rVV10 by our DFT code.", "cubic_cell_side_angstrom": 10.893, "positions_angstrom": {"Al": [[10.86, 3.56, 3.93], [1.08, 4.25, 6.94], [10.77, 9.58, 7.97], [9.08, 1.01, 3.9], [8.99, 5.56, 7.71], [2.22, 10.19, 6.2], [6.44, 5.47, 9.76], [2.34, 5.35, 4.84], [4.29, 5.34, 7.23], [3.95, 5.14, 10.59]], "O": [[3.69, 1.86, 9.67], [2.62, 8.8, 10.74], [5.62, 4.52, 0.21], [3.36, 7.48, 8.67], [3.94, 6.64, 0.52], [5.72, 3.64, 2.74], [10.0, 4.4, 2.75], [4.46, 6.98, 6.52], [6.4, 2.11, 0.73], [4.29, 1.59, 7.16], [5.96, 9.8, 3.75], [9.04, 6.51, 1.5], [6.91, 8.0, 1.94], [5.02, 2.11, 4.8], [1.45, 2.54, 6.86], [8.54, 6.61, 6.47], [1.07, 8.46, 8.43], [2.02, 1.72, 0.84], [4.78, 5.38, 8.98], [4.39, 8.88, 1.94], [0.84, 4.45, 5.11], [7.57, 9.59, 9.23], [6.08, 2.59, 8.68], [7.5, 8.68, 5.43], [5.5, 4.25, 6.64], [1.31, 6.58, 10.26], [1.91, 0.17, 2.75], [6.44, 10.53, 1.37], [10.46, 4.7, 0.15], [1.72, 6.83, 4.2], [8.39, 0.58, 10.85], [3.57, 2.06, 2.72], [1.12, 2.53, 3.06], [0.75, 8.85, 2.81], [5.36, 0.03, 9.0], [3.55, 4.36, 4.06], [5.68, 10.85, 5.98], [10.03, 7.75, 4.61], [9.9, 4.2, 6.92], [5.26, 8.77, 10.48], [8.84, 8.83, 0.38], [5.6, 8.51, 7.99], [7.96, 4.18, 1.15], [7.24, 6.78, 10.47], [1.1, 1.92, 9.39], [9.82, 6.23, 9.03], [2.67, 5.11, 6.61], [10.48, 0.01, 3.64], [7.73, 2.81, 6.61], [8.22, 1.41, 2.48], [10.88, 10.61, 1.13], [3.25, 0.41, 5.28], [1.1, 0.01, 7.41], [9.64, 9.06, 6.84], [0.92, 4.62, 8.64], [8.0, 0.31, 5.01], [2.68, 3.98, 10.66], [3.51, 9.32, 6.99], [7.45, 4.76, 8.42], [1.25, 9.14, 5.34], [9.73, 2.45, 4.88], [9.98, 1.66, 7.5], [10.1, 10.3, 9.34]], "P": [[4.19, 8.09, 7.51], [0.43, 10.32, 2.48], [2.12, 1.66, 2.35], [4.56, 0.99, 5.76]], "Si": [[4.46, 3.15, 3.61], [8.82, 10.06, 10.21], [6.0, 9.48, 9.26], [6.47, 3.61, 1.28], [0.71, 8.07, 4.3], [0.18, 5.51, 9.75], [4.01, 8.23, 0.5], [2.33, 2.46, 10.29], [7.42, 0.92, 1.19], [6.88, 10.09, 5.03], [6.65, 3.59, 7.52], [1.97, 7.88, 9.57], [4.89, 1.51, 8.7], [5.94, 9.27, 2.23], [9.41, 4.94, 1.39], [7.99, 7.52, 0.81], [8.96, 8.02, 5.85], [9.33, 2.74, 6.48], [0.7, 1.56, 7.85]]}}, "density": {"method": "The volume that VASP's r²SCAN+rVV10 gave after the learned potential's quench.", "known_error": "It was 4% from the measured density (root mean square) in 45 oxide glasses and dense films.", "g_per_cm3": 2.49}, "thermal_conductivity": {"method": "Calculated by the harmonic theory of Allen and Feldman, in r²SCAN+rVV10 without spin, by our plane-wave PAW DFT code. That relaxed the cell's atoms again at its volume, to 0.003 eV/Å, and found its force constants by perturbation theory, at 500 eV and Γ. They were interpolated to 4×4×4 wavevectors, with the long-ranged forces of the Born charges. A mode's diffusivity sums its couplings to the others by the heat flux, and we gave that sum's delta function a Gaussian's standard deviation of 1.6 meV, which is four spacings of the lower half of the modes. The modes have Bose–Einstein statistics, and the structure is frozen at every temperature. Anharmonicity, the long free paths of sound waves, any electrons' heat and a film's interfaces are left out.", "known_error": "It usually reads low, and it failed its check on films. For about 55 bulk oxide glasses at room temperature, it gave a median 0.8 of the measured value, and 0.65 to 1.1 for eight in ten. About a quarter of those were measured as diffusivities, which we multiplied by our own heat capacities. For 19 oxide and nitride films the median was 0.8 too, but that range was 0.5 to 1.6, and it predicted the changes between one laboratory's films no better than assuming none. In–Zn and In–Ga–Zn oxides read 0.45 to 0.75, and no oxide of Hf or Zr could be checked. Other temperatures are nearly unchecked, and the cold values can be much lower still, as Si₃N₄'s was at 100 K.", "at_300_k_w_per_m_k": 0.979, "along_x_y_and_z_at_300_k_w_per_m_k": [1.04, 0.992, 0.91], "by_temperature_w_per_m_k": {"100 K": 0.466, "150 K": 0.662, "200 K": 0.802, "250 K": 0.903, "300 K": 0.979, "400 K": 1.08, "500 K": 1.15, "600 K": 1.19}}, "dielectric_response": {"method": "Perturbation theory in r²SCAN+rVV10 by our DFT code, on a shifted 2×2×2 mesh, with the ions' part from the harmonic modes at Γ. One soft mode can dominate that part in a cell.", "known_error": "These weren't themselves checked against measurements. In 356 oxide cells both constants were a median 2% above those of a method in VASP, whose static constant erred by about 25% against measured oxides. That one was 1.6 to 1.8 times too high for five of nine films with much La or Zr, and only 0.4 to 0.6 of the four highest measured constants, those of Nb₂O₅, SrTa₂O₆, LaLuO₃ and a bismuth borate.", "electronic_dielectric_constant": 2.32, "static_dielectric_constant": 4.64, "mean_born_charges_e": {"Al": 2.71, "O": -1.64, "P": 3.51, "Si": 3.26}}, "run_times": ["r²SCAN+rVV10 relaxation, perturbation theory with a field and Allen–Feldman sums in our DFT code (96 atoms): 348 s on 16 vCPUs (AMD EPYC)."]}